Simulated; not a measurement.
{"formula": "Rb2CdP2O6", "space_group": "R-3m", "property": "refractive index and optical absorption", "method": {"name": "r²SCAN by independent particles, moved to HSE06's gap, without excitons, local fields, phonons or spin–orbit coupling", "program": "dft", "known_error": "In our tests on 54 crystals with direct gaps over 1.2 eV, it missed the refractive index measured below the gap by 3% on average, while Abbe numbers were about a quarter too high, and absorption near the edge was often only half the measured."}, "notes": ["Coordinates of k are in the reciprocal axes of the conventional cell.", "The remaining notes are on the crystal's structure and ground state.", "The gap in r²SCAN is typically 20 to 30% too narrow, by our tests."], "structure": {"cell": {"a": 5.823, "c": 17.001}, "sites": [["Rb", "6c", 0, 0, 0.227], ["Cd", "3a", 0, 0, 0], ["P", "6c", 0, 0, 0.4356], ["O", "18h", 0.1464, 0.8536, 0.5887]], "relaxed_in": "r²SCAN", "starting_structure": "a calculated one from the Alexandria database"}, "values": {"refractive_index_at_long_wavelengths": 1.7, "electronic_permittivity": 2.91, "refractive_index_at_589_nm": 1.72, "refractive_index_at_589_nm_by_polarisation": {"across c": 1.72, "along c": 1.73}, "birefringence_at_long_wavelengths": 0.001, "birefringence_at_589_nm": 0.006, "abbe_number": 51, "onset_of_direct_absorption_at_1_per_μm_eV": 5.25, "onset_above_band_gap_eV": 0.23, "onset_of_direct_absorption_at_10_per_μm_eV": 6.04, "direct_absorption_at_589_nm_per_μm": 0, "efficiency_of_an_ideal_solar_cell_0.5_μm_thick_by_direct_absorption_percent": 0.0}, "ground_state": {"method": "r²SCAN", "program": "dft", "energy_above_hull_meV_per_atom": 34, "magnetic_order": "none"}, "notes_on_the_results": {"notes": ["Every transition is moved up by 0.96 eV, which makes the least direct gap 5.24 eV, as in HSE06. The band gap in HSE06 is 5.02 eV, and without phonons nothing is absorbed between the two.", "The transition across r²SCAN's least direct gap, at the zone-boundary point k = (0, 0, 1.5), is allowed: its Kane energy 2|p|²/m is 3.25 eV, as a mean over polarisations (0.00 across c and 9.8 along c).", "Some polarisation reaches 1 per μm at 5.24 eV, and at 5.91 eV all of them do, a spread of 0.68 eV. By axis, it is first reached at 5.91 eV across c and 5.24 eV along c.", "Up to 12 eV, the mean ε₂, smoothed by 0.1 eV, has peaks of 1.9 at 6.3 eV, 2.7 at 8.3 eV, 3.2 at 9.8 eV and 3.4 at 11.3 eV.", "The onsets share the error of HSE06's gap. In our tests on crystals other than halides to which it gave 4 to 6 eV, HSE06 missed 14 measured band gaps by 0.4 eV on average, nearly always too narrow, and 28 edges of absorption by as much, either way."]}, "run_times": {"this_property": ["HSE06 single point with band energies (11 atoms, 50 k-points, bands at 1 k-point): 13 s on 16 vCPUs (Intel Xeon).", "r²SCAN single point with independent-particle optics (11 atoms, 100 k-points, 78 bands, k·p interpolation between the k-points): 21 s on 4 vCPUs (Intel Xeon).", "r²SCAN single point with independent-particle optics (11 atoms, 100 k-points, 1 k-point for the optics, 21 empty bands): 9 s on 4 vCPUs (Intel Xeon).", "Together these used 5.5 vCPU-minutes."]}}